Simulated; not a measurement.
{"formula": "Nb4SnC2P", "space_group": "P-6m2", "property": "plasma frequency and Fermi velocity", "method": {"name": "r²SCAN", "program": "The DFT code and BoltzTraP2 26.3.1", "known_error": "In our tests on 28 metals, its plasma frequencies missed the measured ones by 13% in the median and were mostly too high, most of all in the magnets Fe and FeSn, at 1.7 and 2.6 times the measured."}, "notes": ["BoltzTraP2 interpolated the bands from 176 irreducible k-points. The sums over the Fermi surface are at 300 K, without spin–orbit coupling. The plasma frequency is Drude's, unscreened. All electrons are taken to have one mean free path λ, which isn't calculated. Correlations that make electrons heavier are left out.", "The remaining notes are on the crystal's structure and ground state.", "r²SCAN puts grey tin, the reference for Sn, about 0.1 eV per atom too far below white tin, the metal (against the real difference in Mehl et al., arXiv:2010.07168). So a metal's formation energy can be about 0.1 eV too high for each Sn atom, as our fit to measured intermetallics also finds, with a wide scatter. That changes its energy above the hull only where elemental Sn is a competing phase."], "values": {"plasma_frequency_eV": 4.83, "rms_fermi_velocity_1e5_m_per_s": 5.5, "resistivity_times_mean_free_path_1e-16_ohm_m2": 12.5, "lowest_plasma_frequency_eV": 3.43, "highest_plasma_frequency_eV": 5.4, "resistivity_times_mean_free_path_along_best_axis_1e-16_ohm_m2": 10.2, "resistivity_times_mean_free_path_along_worst_axis_1e-16_ohm_m2": 22.7}, "structure": {"cell": {"a": 3.281, "c": 12.711}, "sites": [["Nb", "2g", 0, 0, 0.364], ["Nb", "2h", "1/3", "2/3", 0.1834], ["Sn", "1a", 0, 0, 0], ["C", "2i", "2/3", "1/3", 0.2692], ["P", "1d", "1/3", "2/3", 0.5]], "relaxed_in": "r²SCAN", "starting_structure": "a calculated one from the Open Quantum Materials Database"}, "ground_state": {"method": "r²SCAN", "program": "dft", "energy_above_hull_meV_per_atom": 13, "magnetic_order": "none"}, "notes_on_the_results": {"notes": ["The plasma frequency is 5.40 eV in the ab plane and 3.43 along c, with a root mean square of 4.83. On their own k-mesh, these sums have 0.44 states per eV and atom at the Fermi level.", "The resistivity times λ is 10.2 × 10⁻¹⁶ Ω m² in the ab plane and 22.7 along c, with a harmonic mean of 12.5."]}, "run_times": {"this_property": ["r²SCAN single point with band energies, 2 runs (8 atoms, 432 k-points): 16 s (bands at 72 k-points) and 17 s (bands at 176 k-points) on 4 vCPUs (AMD EPYC).", "r²SCAN single point with band energies (8 atoms, 432 k-points, bands at 320 k-points): 12 s on 16 vCPUs (AMD EPYC).", "BoltzTraP2, band interpolation and Boltzmann transport, 2 runs (8 atoms, 5 bands): 9 s (72 irreducible k-points) and 9 s (176 irreducible k-points) on 4 vCPUs (AMD EPYC).", "Together these used 6.6 vCPU-minutes."]}}